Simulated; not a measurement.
{"title": "Dissociative adsorption, on bare bixbyite In₂O₃(111): MoO₂Cl₂ dissociates at its bond to Cl", "sort": "dissociative adsorption", "process": "Steps of this sort occur in chemical vapour and atomic layer deposition. These molecules and this surface are one of many combinations that were calculated for comparison, and need not be a working process.", "equation": "MoO₂Cl₂ → MoO₂Cl* + Cl*", "notation": "A star marks what is bound to the surface.", "surface": "bare bixbyite In₂O₃(111)", "molecules": ["MoO₂Cl₂, dichlorodioxomolybdenum"], "series": [{"series": "on several surfaces: MoO₂Cl₂ dissociates at its bond to Cl", "what_changes": "the surface", "here": "bare bixbyite In₂O₃(111)"}], "method": {"slab": "The slab was cut from the bulk crystal, with 3 trilayers, of which the lowest is held. Its back is bare and relaxed. The cell has r²SCAN+rVV10's own lattice constants. For this record DFT relaxed all but the 40 held atoms of the slab's 120 (In₄₈O₇₂), in a periodic cell of 14.32 by 14.32 Å at 120° (1.78 nm²) that is 27.5 Å high.", "dft": "Plane-wave PAW DFT in our DFT code, with a cutoff of 540 eV (around which the plane waves fade out), the Γ point alone, Gaussian smearing of 0.01 eV and a dipole correction. Each gas is one molecule in a box, at the same cutoff. Structures were converged on r²SCAN+rVV10's own forces, to 0.03 eV/Å unless a doubt says otherwise, by our optimiser, in which a learned potential only chooses the next point. Each energy is then a single point with a search for lower electronic states, magnetic ones included. The values in HSE06-D3(BJ), rev-vdW-DF2, RPBE and ωB97M-V are such single points on r²SCAN+rVV10's structures, and not those methods' own minima or saddles. RPBE has no dispersion term, so can put a state that dispersion binds, as it does a large adsorbed molecule, far too high.", "search": "Paths were searched with the potential PET-MAD (PET-MAD-S 1.6, learned from r²SCAN without spin), with D3(BJ) added. From 16 choices of reacting atoms it relaxed 224 poses with the bonds half made, tried to climb from 33 of them to saddles, and drove the bonds from 20 other starts, and found 12 paths, repeats included. The choices were of these sorts: with the molecule's Mo brought to an O atom bonded to three In, and its Cl to an In atom bonded to five O, across the bond between those; with the molecule's Mo brought to an O atom bonded to three In, and its Cl to an In atom bonded to five O; with the molecule's Mo brought to an O atom bonded to four In, and its Cl to an In atom bonded to five O, across the bond between those. A second learned potential made 159 further searches for saddles and relaxed 200 poses of the adsorbed gas. One of the lowest paths was then tried in DFT. A lower path, or another reaction altogether, may exist. Any barrier between the gas and the path's start wasn't searched for in DFT.", "zero_point_terms": "They are harmonic, from the vibrations of 13 atoms at and around the reacting bonds, with all the others held. Each is for r²SCAN+rVV10's own states, and needn't suit a method whose value is between others."}, "known_errors": ["This sort of step missed our check against measurements. Against 2 measured activation energies of water's and methanol's sticking on Si(001), with zero-point terms added, r²SCAN+rVV10 was off by 0.45 eV on average (123% of their mean size), and too low in each. On the same structures the error was 0.27 eV (74%) in HSE06-D3(BJ), 0.33 eV (92%) in rev-vdW-DF2, 0.15 eV (40%) in RPBE. An apparent activation energy of sticking is only a rough measure of the saddle's energy from the gas. No precursor was checked.", "In 97 random steps of this kind, searched with one potential, a second search with twice the tries found a path more than 0.1 eV lower, or one with no barrier, in 16, where barriers averaged 0.9 eV. Three slower ones hadn't ended, and neither search can find a mechanism that wasn't among its routes.", "On our structures, mostly of non-metals, VASP's single points repeated 133 of r²SCAN+rVV10's barriers to 0.008 eV on average (1% of their mean size), and 159 reaction energies to 0.012 eV (1%). A finer k-mesh moved such values by under 0.01 eV on average (under 1%), and by 0.17 eV at most.", "Energies are electronic ones, extrapolated to no smearing, with no zero-point, thermal or entropy terms and no spin–orbit coupling. They hold for this slab and coverage, and the slab's size wasn't varied for this case."], "reacting_bonds": {"site_and_mechanism": "with the molecule's Mo brought to an O atom bonded to three In, and its Cl to an In atom bonded to five O, across the bond between those", "bonds_to_form": ["Mo121–O119", "Cl124–In105"], "bonds_to_break": ["Mo121–Cl124"], "bonds_free_to_break_or_stay": ["O119–In105"]}, "outcome": "No barrier was found along this path. DFT followed it downhill to the reacted state. It starts 0.38 eV below the reactants apart, with the gas's nearest atom 3.5 Å from one of the surface's. The gas can also stay whole, as the adsorbed complex, and the barrier from that is unknown.", "values": [{"quantity": "barrier from the path's start to its end", "definition": "No saddle was found, in r²SCAN+rVV10. The other methods didn't test that.", "eV": {"r²SCAN+rVV10": 0.0}}, {"quantity": "adsorption energy", "definition": "The energy of the adsorbed complex less that of the reactants apart. It's negative where the gas binds. The value includes a change of the surface's own, in which In67–O92 and O92–In101 parted. Only places near the reacting sites were searched.", "eV": {"r²SCAN+rVV10": -1.88, "HSE06-D3(BJ)": -2.06, "rev-vdW-DF2": -1.44, "RPBE": -0.33, "ωB97M-V": -1.9}, "agreement": "The slab's 4 methods with dispersion agree on the sign, and span 0.62 eV, or 33% of r²SCAN+rVV10's value. RPBE, without dispersion, has the same sign as r²SCAN+rVV10.", "zero_point_term_to_add_eV": {"r²SCAN+rVV10": 0.03}}, {"quantity": "reaction energy", "definition": "The energy of the path's end less that of the reactants apart. It's negative where the step releases energy. The product is the minimum in which this path ends, and may not be the lowest.", "eV": {"r²SCAN+rVV10": -2.72, "HSE06-D3(BJ)": -2.92, "rev-vdW-DF2": -2.27, "RPBE": -1.29, "ωB97M-V": -2.84}, "agreement": "The slab's 4 methods with dispersion agree on the sign, and span 0.65 eV, or 24% of r²SCAN+rVV10's value. RPBE, without dispersion, has the same sign as r²SCAN+rVV10.", "zero_point_term_to_add_eV": {"r²SCAN+rVV10": 0.02}}, {"quantity": "reaction energy to the lowest product found", "definition": "The same equation's energy, to the lowest product of a separate search over sites and conformers, which a learned potential proposed and DFT relaxed. No path to that product was calculated. Its route or site, before it relaxed: with the molecule's Mo brought to an O atom bonded to four In, and its Cl to an In atom bonded to five O, across the bond between those. In it O89 is bonded to Mo121 and In102; In105 is bonded to O119, O86, O116, O81 and Cl125; Mo121 is bonded to O123, O122, O89 and Cl124; Cl125 is bonded to In107, In105 and In93. The surface has also rebuilt (In63–O116 and In102–O116 formed, and In93–O116 parted), which the value includes.", "eV": {"r²SCAN+rVV10": -3.22, "HSE06-D3(BJ)": -3.37, "rev-vdW-DF2": -2.55, "RPBE": -1.38, "ωB97M-V": -3.22}, "agreement": "The slab's 4 methods with dispersion agree on the sign, and span 0.82 eV, or 25% of r²SCAN+rVV10's value. RPBE, without dispersion, has the same sign as r²SCAN+rVV10."}], "notes": ["HSE06-D3(BJ)'s values are less sure, since the program warned of the adsorbed complex (dispersion reference change)."], "states": {"about": "All of these are r²SCAN+rVV10's, unless a key names another method. An atom's number is its place in the cell, and a bonded neighbour is any atom within about 1.3 times the sum of the covalent radii, which at a saddle can be a mere contact. Energies count from the surface before the step, with any arriving gas far away. A slab's gap and edges are those of the whole thin slab at its k-points, surface states and underside included, so they aren't the material's own. Where a molecule has no bound empty level, its LUMO is a state of its box. The dipole is the whole cell's, and is positive where its positive end is on top.", "in_order": [{"state": "the surface before the step", "is": "a minimum", "lengths_Å": {"O119–In105": 2.11}, "bonded_neighbours_Å": {"In105": "O119 2.11, O81 2.14, O116 2.15, O86 2.15, O89 2.17", "O119": "In105 2.11, In98 2.15, In100 2.15"}, "bader_charges_e": {"In105": 1.89, "O119": -1.24}, "gap_eV": {"r²SCAN+rVV10": 1.42, "HSE06-D3(BJ)": 2.39}, "band_edges_from_the_vacuum_eV": {"r²SCAN+rVV10": {"highest_filled": -6.51, "lowest_empty": -5.09}, "HSE06-D3(BJ)": {"highest_filled": -7.19, "lowest_empty": -4.8}}, "dipole_e_Å": 0.0}, {"state": "the arriving gas", "is": "a molecule of MoO₂Cl₂", "lengths_Å": {"Mo121–Cl124": 2.25}, "bonded_neighbours_Å": {"Mo121": "O122 1.68, O123 1.68, Cl125 2.25, Cl124 2.25", "Cl124": "Mo121 2.25"}, "bader_charges_e": {"Mo121": 2.46, "Cl124": -0.48}, "homo_lumo_gap_eV": {"r²SCAN+rVV10": 4.18, "HSE06-D3(BJ)": 5.28}}, {"state": "the adsorbed complex", "is": "a minimum off the path, the lowest that was found with the gas whole, which may lie at another site", "energy_eV": -1.88, "lengths_Å": {"Mo121–Cl124": 2.64, "Mo121–O92": 1.95, "Cl124–In101": 2.63}, "bonded_neighbours_Å": {"O92": "Mo121 1.95, In96 2.09, In94 2.34", "In101": "O112 2.08, O111 2.09, O87 2.14, O76 2.18, Cl124 2.63", "Mo121": "O122 1.67, O123 1.74, O92 1.95, Cl125 2.28, Cl124 2.64", "Cl124": "In101 2.63, Mo121 2.64"}, "bader_charges_e": {"O92": -1.23, "In101": 1.88, "Mo121": 2.58, "Cl124": -0.64, "sum over the atoms from the gas": -0.22}, "gap_eV": {"r²SCAN+rVV10": 1.4, "HSE06-D3(BJ)": 2.38}, "dipole_e_Å": -0.65, "other_bonds_since_the_reactants": "O92–Mo121, In94–O123 and In101–Cl124 formed, and In67–O92 and O92–In101 parted"}, {"state": "the path's start", "is": "no minimum, but the point from which DFT's free relaxation began, as the potential's search placed it", "energy_eV": -0.38, "lengths_Å": {"Mo121–O119": 3.59, "Cl124–In105": 3.96, "Mo121–Cl124": 2.25, "O119–In105": 2.12}}, {"state": "the path's end", "is": "a minimum", "energy_eV": -2.72, "lengths_Å": {"Mo121–O119": 1.88, "Cl124–In105": 2.62, "Mo121–Cl124": 3.71, "O119–In105": 2.39}, "bonded_neighbours_Å": {"In105": "O89 2.12, O86 2.13, O116 2.14, O81 2.18, O119 2.39, Cl124 2.62", "O119": "Mo121 1.88, In100 2.34, In105 2.39, In98 2.42", "Mo121": "O122 1.68, O123 1.68, O119 1.88, Cl125 2.26", "Cl124": "In105 2.62, In102 2.86"}, "bader_charges_e": {"In105": 1.93, "O119": -1.21, "Mo121": 2.55, "Cl124": -0.67, "sum over the atoms from the gas": -0.22}, "gap_eV": {"r²SCAN+rVV10": 1.45, "HSE06-D3(BJ)": 2.43}, "dipole_e_Å": -0.48, "other_bonds_since_the_reactants": "In102–Cl124 formed"}]}, "structures": {"about": "Positions in Å of the reacting groups and the atoms that hold them, with the vacuum along +z. The slab is periodic in its plane, so two bonded atoms may be printed a cell apart. The minima and saddles are r²SCAN+rVV10's.", "the path's start": "O81 1.62 0.91 11.90; O86 0.34 4.02 12.11; O89 3.23 4.23 12.36; In98 -1.52 2.96 12.88; In100 0.00 0.00 13.18; In102 3.70 6.25 12.85; In105 1.80 2.73 13.01; O116 3.66 1.83 13.60; O119 0.07 2.01 14.00; Mo121 -0.05 2.43 17.57; O122 -1.19 1.27 17.17; O123 -0.56 3.89 16.90; Cl124 2.02 1.89 16.87; Cl125 -0.04 2.65 19.81", "the path's end": "O81 1.58 1.02 11.98; O86 0.28 3.91 12.11; O89 3.30 4.18 12.18; In98 -1.64 3.02 12.70; In100 0.00 -0.08 13.03; In102 3.60 6.17 12.92; In105 1.89 2.88 13.07; O116 3.68 1.85 13.61; O119 -0.03 1.96 14.17; Mo121 -0.36 2.15 16.01; O122 -1.46 0.96 16.48; O123 -1.09 3.64 16.29; Cl124 1.85 4.86 14.77; Cl125 1.55 1.93 17.19"}, "run_times": ["search for the step's paths with the learned potential PET-MAD and D3(BJ) (125 atoms): 5,358 s on 16 vCPUs (AMD EPYC).", "first guesses at the step's saddles with the learned potential PET-MAD and D3(BJ) (125 atoms): 618 s on 16 vCPUs (AMD EPYC).", "searches for saddles and their ends with a learned potential, and not DFT, 3 runs (125 atoms): 21 to 115 s each on one shared H100.", "turning groups about their bonds, with no energies: 3 s on 4 vCPUs (AMD EPYC).", "relaxations with a learned potential, and not DFT, 2 runs (125 atoms): 37 to 41 s each on one shared H100.", "checks of the proposed structures with the learned potential PET-MAD and D3(BJ), 2 runs (125 atoms): 25 to 525 s each on 8 vCPUs (AMD EPYC).", "r²SCAN+rVV10 relaxation in our DFT code, with the learned potential PET-MAD choosing the steps, 8 runs (120 to 125 atoms): 88 to 197 s each on 16 vCPUs (AMD EPYC, Intel Xeon).", "r²SCAN+rVV10 single point in our DFT code, with a search for lower electronic states, 10 runs (120 to 125 atoms): 102 to 208 s each on 16 vCPUs (AMD EPYC, Intel Xeon).", "r²SCAN+rVV10 relaxation of a molecule in our DFT code, with the learned potential PET-MAD choosing the steps (5 atoms): 17 s on 8 vCPUs (AMD EPYC).", "r²SCAN+rVV10 single point of a molecule in our DFT code, with a search for lower electronic states (5 atoms): 25 s on 8 vCPUs (AMD EPYC).", "r²SCAN+rVV10 search for saddles and their ends in our DFT code, with the learned potential PET-MAD choosing the steps (125 atoms): 439 s on 16 vCPUs (AMD EPYC).", "search for the lowest product with the learned potential PET-MAD and D3(BJ) (125 atoms): 491 s on 16 vCPUs (Intel Xeon).", "rev-vdW-DF2 single point in our DFT code, with a search for lower electronic states, 2 runs (120 to 125 atoms): 86 to 91 s each on 16 vCPUs (AMD EPYC).", "RPBE single point in our DFT code, with a search for lower electronic states, 2 runs (120 to 125 atoms): 102 to 105 s each on 16 vCPUs (Intel Xeon).", "HSE06-D3(BJ) single point in our DFT code, with a search for lower electronic states, 2 runs (120 to 125 atoms): 14 to 16 s each on one H200.", "ωB97M-V single point in our DFT code, with a search for lower electronic states, 2 runs (120 to 125 atoms): 30 to 37 s each on one H200.", "rev-vdW-DF2 single point of a molecule in our DFT code, with a search for lower electronic states (5 atoms): 18 s on 8 vCPUs (AMD EPYC).", "RPBE single point of a molecule in our DFT code, with a search for lower electronic states (5 atoms): 9 s on 8 vCPUs (AMD EPYC).", "HSE06-D3(BJ) single point of a molecule in our DFT code, with a search for lower electronic states (5 atoms): 19 s on 8 vCPUs (AMD EPYC).", "ωB97M-V single point of a molecule in our DFT code, with a search for lower electronic states (5 atoms): 39 s on 8 vCPUs (AMD EPYC).", "rev-vdW-DF2 single points on 2 structures in our DFT code, with a search for lower electronic states (125 atoms): 173 s on 16 vCPUs (AMD EPYC).", "RPBE single points on 2 structures in our DFT code, with a search for lower electronic states (125 atoms): 134 s on 16 vCPUs (AMD EPYC).", "HSE06-D3(BJ) single points on 2 structures in our DFT code, with a search for lower electronic states (125 atoms): 31 s on one H200.", "ωB97M-V single points on 2 structures in our DFT code, with a search for lower electronic states (125 atoms): 71 s on one H200.", "r²SCAN+rVV10 force constants by finite differences in our DFT code, 3 runs (120 to 125 atoms): 700 to 1,141 s each on 16 vCPUs (AMD EPYC).", "r²SCAN+rVV10 force constants by finite differences in our DFT code (5 atoms): 70 s on 8 vCPUs (AMD EPYC)."]}